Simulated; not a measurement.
{"formula": "Y2O3", "space_group": "Pnma", "property": "point defect", "of": {"defect": "Ca on Y's site", "site": ["Y", "4c", 0.1822, 0.25, 0.198]}, "method": {"name": "r²SCAN supercell at one k-point, searched from several starting structures in PBEsol, relaxed in VASP, given its energies by single points in our DFT code, corrected for its size, and set against HSE06's band edges", "program": "VASP 6.6.1 for the supercells' structures, with our DFT code for their energies, our DFT code for the band edges and the permittivity, and pydefect 0.10.1 for the correction", "known_error": "Twenty-four acceptors' levels were 0.26 eV from measured ones on average, and mostly too deep, and localised holes were up to 0.8 eV too deep; formation energies were 0.5 eV off for Schottky and Frenkel pairs, nearly all in halides, and a like calculation of neutral oxygen vacancies was 0.8 eV off. All those tests but the oxygen vacancies' had VASP's energies for the supercells, and not our DFT code's. The cells weren't relaxed again in our DFT code, which would usually change the energies only slightly. A capture's relaxation and emission peak are more sensitive to that."}, "notes": ["The remaining notes are on the crystal's structure and ground state.", "The gap in r²SCAN is typically 20 to 30% too narrow, by our tests."], "caution": "Some of these results are doubtful; see the notes after them.", "structure": {"cell": {"a": 5.975, "b": 3.315, "c": 12.926}, "sites": [["Y", "4c", 0.1822, 0.25, 0.198], ["Y", "4c", 0.2594, 0.25, 0.9492], ["O", "4c", 0.0255, 0.25, 0.3916], ["O", "4c", 0.1287, 0.25, 0.7806], ["O", "4c", 0.3614, 0.25, 0.5631]], "relaxed_in": "r²SCAN", "starting_structure": "a calculated one from the Materials Cloud three-dimensional crystals database, as copied in the data set Massive Atomic Diversity"}, "values": {"host_band_gap_eV": 4.28, "stable_charges": [1, 0, -1], "transition_levels": [{"charges": "+1/0", "above_valence_band_eV": null, "below_conduction_band_eV": null}, {"charges": "0/-1", "above_valence_band_eV": 0.86, "below_conduction_band_eV": 3.41, "kind": "hole localised at the defect"}], "formation_energy_with_fermi_level_at_valence_band_top_eV": {"+1": null, "0": 1.26, "-1": 2.12}, "formation_energy_with_fermi_level_in_mid_gap_eV": -0.02, "growth_for_these_energies": {"favours_the_defect": "most", "chemical_potentials_from_elements_at_0_K_eV": {"Ca": -5.44, "Y": -7.78}, "in_equilibrium_with": ["O₂ gas at 1000 K and 1 bar", "solid CaY₂O₄ from the Materials Project"]}, "unpaired_electrons": {"+1": null, "0": 1, "-1": 0}, "capture_of_a_carrier": {"charge_before": 0, "captures": "electron", "zero_phonon_line_eV": 3.41, "relaxation_energy_eV": 1.35, "mean_phonon_energy_meV": 61, "huang_rhys_factor": 22.0, "classical_barrier_to_nonradiative_capture_eV": 0.79, "emission_peak_if_radiative_eV": 2.06, "emission_width_at_300_K_eV": 0.74}}, "ground_state": {"method": "r²SCAN", "program": "our DFT code", "energy_above_hull_meV_per_atom": 101, "magnetic_order": "none"}, "notes_on_the_results": {"notes": ["Charges from +1 to −1 were calculated, in a supercell of 120 atoms whose images lie 11.6 Å apart. There, at one mean-value k-point, away from Γ, VASP relaxed ten defect structures with PBEsol, and then, with r²SCAN, the best at each charge that the defect held. A relaxation stops, often at its first step in the second functional, once it is predicted to gain under 4 meV more in the first or 8 meV in the second, and that gain is counted. One that runs out of steps may have up to 50 meV left. The size correction (after Kumagai and Oba) uses a static permittivity of 20 to 31 by axis. Of two sites it is on the one that is lowest at a charge of −1, by 0.35 eV in PBEsol. Its other charges were started only there, and on another site its levels may differ.", "Aligned by the mean electrostatic potential, HSE06's valence-band top lies 0.76 eV below r²SCAN's, and its conduction-band bottom 0.21 eV above r²SCAN's, whose gap is 3.30 eV with the supercell's settings. Unless it is said below, a deep level stays put while those edges move, so its depth changes by that edge's shift.", "The formation energies and levels are from single points in our DFT code with r²SCAN, at the same k-point, on the structures that VASP relaxed: the perfect cell's and the defect's at charges of +1 and −1, and also as the trapped hole distorts it. The elements' energies are our DFT code's too, as the chemical potentials are. The structures, the spins, the orbitals that decide which states count and the relaxation that follows a capture are VASP's. So are r²SCAN's own gap and band edges above, and the energy by which the perfect crystal traps a carrier, which therefore compares only roughly with the energies here.", "The level (+1/0) isn't settled, since if the localised hole comes out too deep, it comes out too near the valence band. At the level (0/−1) the hole is localised on a pair of O that were 2.55 Å apart. Its energy is taken from the orbital that it empties, in the distorted cell with that orbital filled, since r²SCAN would spread it out, and moves with the valence-band top from r²SCAN to HSE06.", "At a charge of −1, it has 8 O at 2.34 to 2.79 Å, where Y had 8 O at 2.27 to 2.67 Å. At a charge of +1, it has 8 O at 2.33 to 2.79 Å, where Y had 8 O at 2.27 to 2.67 Å, and two O have formed a bond of 1.53 Å. At a charge of 0 the defect has the localised hole. It is shared by two O, which close from 2.55 to 2.22 Å and hold 42% and 36% of its orbital.", "Lower forms of this crystal don't count as competing phases. So where a listed phase is only such a form with defects in it, as judged by its atoms' distances to their neighbours, its energy is raised by this crystal's height above that form.", "At a charge of 0 the defect can capture an electron from the conduction-band bottom, which frees 3.41 eV. The atoms then move, by 2.6 amu^½ Å in mass-weighted distance, and give 1.35 eV to phonons, so the emission peaks at 2.06 eV. Of that relaxation, 0.29 eV is the correction for the cell's size, mostly for the ions' polarisation beyond it. The motion and its forces are only those within the cell. By the forces that set off that motion, the phonons' mean energy is 61 meV, and so the Huang–Rhys factor is 22. That makes the band 0.68 eV wide at half its height in the cold, and 0.74 eV at 300 K. The two states' parabolas cross 0.79 eV up, which is the classical barrier to capture without light. Any error in HSE06's gap passes into these energies. Stiff modes rule the phonons' mean energy, so the Huang–Rhys factor is a lower bound. In our tests in GaN, this method's emission peaks were 0.15 to 0.9 eV too low.", "By this method a hole also traps itself in the perfect crystal, by 0.57 eV, so no more than the rest of its depth binds it to the defect.", "O₂ is taken as no richer than at 1000 K and 1 bar, and all else is at 0 K. With the Fermi level less than 2.16 eV below the conduction-band bottom its energy is below zero, so it would form until it had pushed the Fermi level back.", "The charge 0 is stable by only 0.15 eV, which is within this method's error, so it may not be stable at all. This Ca has no valence electron left to give once the defect's charge is −1, so at +1 the further holes are on the host's atoms. Only the nearest neighbours are listed, so longer bonds may be left out. HSE06 often makes so wide a gap too narrow, by a few tenths of an eV or, in the widest, by over 2 eV, so levels may lie further from one edge or both than is given, and one just inside the true gap may be missed. The edges' error also passes into the formation energies of charged states, and of those with a shallow or localised carrier.", "With two or more holes, this defect may have a lower structure than the search found, since two O atoms can then bond, and not every pair was tried. So the values that this is likeliest to change aren't given, and the others are for the structures that were found.", "The remaining notes are on the crystal's structure and ground state.", "The crystal lies 101 meV per atom above another structure of this formula, a measured one (COD 1513300) in space group Ia-3."]}, "run_times": {"this_property": ["Our DFT code, r²SCAN single point, 5 runs: from 11 s (20 atoms, 36 k-points) to 2.3 min (120 atoms, 1 k-point, charged cell) on 4 vCPUs, summing to 7.4 min.", "Our DFT code, HSE06 single point with band energies (20 atoms, 24 k-points, bands at 2 k-points): 54 s on 16 vCPUs (AMD EPYC).", "Our DFT code, r²SCAN single point with band energies, 2 runs (20 atoms, 135 k-points): 18 s (bands at 4 k-points) and 52 s (bands at 16 k-points) on 4 vCPUs.", "Our DFT code, r²SCAN DFPT Γ-point phonons, permittivity and Born charges with their ground state (20 atoms, 36 k-points, further k-points of its own for the field's response): 48 s on 16 vCPUs (AMD EPYC).", "pydefect, finite-size charge corrections, 19 runs: 2 to 6 s each on 4 vCPUs (AMD EPYC), summing to 56 s.", "Its runs, timed or not, include those on the perfect crystal, and any on an element, but not those behind its hull of competing phases."]}}